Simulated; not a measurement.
{"defect": "a vacancy of O", "place": "2.3 Å into the amorphous SiO₂ from interface 1, GaN(1-100) under SiO₂", "stack": "SiO₂ on GaN(1-100)", "series": ["the O vacancy in a stack of SiO₂ on GaN(1-100), by its depth at interface 1, GaN(1-100) under SiO₂"], "model": "The clean cell has 269 atoms and is 12.7 × 10.4 Å in the plane. It repeats 13 Å of GaN and 12 Å of amorphous SiO₂, with no vacuum. In the plane the GaN has r²SCAN's lattice constant (a = 3.184 Å). The film is one small, fully bonded network of about 2.2 g/cm³, which stands in for the glass. Each face has seven Ga–O and seven N–Si bonds to the film. The cell is one of 48 networks that were annealed by switching bonds under a model of springs, with four H atoms on chosen sorts of site. The learned potential PET-MAD relaxed the lowest, and r²SCAN chose among eight for a low energy, a clean gap, a small field in the channel and a usual density. The cell was aged until 47 anneals and pushes with PET-MAD proposed nothing that r²SCAN put 0.01 eV lower. r²SCAN then relaxed its atoms and its period. A real interface has many local structures, and this is only one.", "method": "Plane-wave PAW DFT in our DFT code, with waves that fade out about a cutoff of 510 eV and end at 561, the one k-point (¼, ¼, ¼) and 0.01 eV of Gaussian smearing. The meta-GGA r²SCAN and the screened hybrid HSE06 each relaxed all the atoms, at a fixed lattice. The learned potential PET-MAD, which knows no charge, relaxed 48 starts near this site and proposed 14 forms. Rough neutral single points, and then the relaxed states' orbitals, suggested which charges could be stable with the Fermi level between about -1.0 and 4.8 eV on HSE06's scale below. No charge past ±4 was tried, nor past ±2 in a cell that differs from the clean one only by an O atom or an added H. r²SCAN relaxed the likeliest forms, and some that were built by rule, with the charge +2, +1 or 0. In each charge that it held, it also relaxed any new form among the lowest two that another learned potential found from those forms and 32 or more distortions. That search had two rounds, whose starts and forms are counted together, repeats included. The second had more and other distortions, and handed up to twice as many forms to r²SCAN. HSE06 relaxed the lowest of them and further starts, with the charge +2, +1 or 0. Each charge's lowest state was then solved again, in every functional, with a free spin and a search for lower electronic states. A charge counts only if it stays at the defect. Its periodic images are removed by this study's own solution of Komsa and Pasquarello's model, with a Gaussian charge and a fitted dipole between layers of calculated permittivity, lined up at the far atoms. As a check, HSE06 relaxed each state again in a cell of twice the area, without that search. A layer's band edges are calculated apart, in the same functional on a k-mesh, and lined up by the potential at its inner atoms. They are the bulk material's, and lack a thin layer's confinement, though a monolayer's are those of the lone sheet. A crystal's have r²SCAN's shift from spin–orbit coupling, which nothing else has, and a glass's lie in the tails of its bands. No energy has vibrations or temperature.", "known_errors": "Against 10 measured levels of dangling bonds at Si and SiC under SiO₂, HSE06 was 0.58 eV off on average (28% of the gap). That failed our check, as it did no better between like cases than predicting no change. On Si its +1/0 levels were on average 0.31 eV too low (28%), and its 0/−1 levels 0.13 eV too high (12%). On SiC those of a C adatom over a second-layer C, which may not be the measured centre, were 2.01 eV too high (62%). On the hollow site, which was tried afterwards, its +1/0 level was 0.43 eV too low (13%), and its 0/−1 level 0.92 eV too high (28%). Against 46 measured levels of main-group defects in bulk crystals, placed in the middle of such stacks' channels, HSE06 gave a value for 43, and was 0.13 eV off on average (7% of the gap). That missed our marks, but beat predicting no change between like cases. Against 24 measured levels of transition metals placed likewise, HSE06 was 0.18 eV off on average (13% of the gap). That passed our check. Against 9 measured levels in insulators, which are less surely assigned, HSE06 gave a value for 7, and was 0.54 eV off on average (8% of the insulator's calculated gap), mostly too low. That missed our marks, but beat predicting no change between like cases. Against 36 measured valence offsets at insulators, HSE06 was 0.73 eV off on average (36% of their size), mostly too low. That missed our marks, but beat predicting no change between like cases. HSE06's isotropic hyperfine couplings were a median of 22% from 9 measured ones. That missed our marks, but beat predicting no change between like cases. A 4×4 k-mesh moved r²SCAN's formation energies of seven defects by up to 0.03 eV (about 1%) in a stack on Si that is 12 Å wide, and a Si vacancy's by 0.18 eV (about 5%) in one of 11 Å. The search for forms had one round unless the method says two, and it can miss a lower one, above all in a glass. After one round, a harder search put some charge over 0.1 eV lower in r²SCAN in 18 of 70 random defects, by 0.55 eV on average (19% of those formation energies) and up to 1.3. After two, a third round did so in 8 of 50 others, by 0.47 eV on average (23% of those formation energies) and up to 1.0. A state with fewer than two unpaired electrons had our DFT code's light search for lower electronic states, and its standard one lowered none of 180 such states. In 139 defects, VASP's r²SCAN levels on the same structures differed by 0.02 eV on average (0.8% of the first layer's HSE06 gap).", "notes": ["The defect may have further levels in its own layer's wider gap, since a charge whose orbital lies in the bands of GaN can't be kept on it here."], "conventions": "Edges, levels and orbitals count from each functional's own valence edge of GaN, where that layer comes nearest to the defect. A formation energy has the Fermi level there, and exchanges atoms with O₂ molecules. Atoms keep their numbers in the clean stack. The near atoms' places count from the defect's centre, with z across the layers. Each is at its periodic image nearest that, so a bond may cross the cell's edge. An IAO charge is an atom's charge in our DFT code's intrinsic atomic orbitals. A distortion includes any shift of whole layers against each other, which so small a cell can exaggerate.", "the_site_in_the_clean_stack_in_HSE06": {"atoms": [{"atom": "O212", "bonds_angstrom": ["Si 1.607", "Si 1.632"], "bond_angles_degrees": [134.4], "iao_charge": -0.91}], "distances_between_its_neighbours_angstrom": [2.99]}, "band_edges_eV": {"HSE06": {"GaN": {"valence": 0.0, "conduction": 3.21}, "amorphous SiO₂": {"valence": -0.97, "conduction": 6.5}}, "HISS": {"GaN": {"valence": 0.0, "conduction": 4.06}, "amorphous SiO₂": {"valence": -1.22, "conduction": 7.32}}, "TASK": {"GaN": {"valence": 0.0, "conduction": 3.11}, "amorphous SiO₂": {"valence": -0.81, "conduction": 7.69}}, "r²SCAN": {"GaN": {"valence": 0.0, "conduction": 2.36}, "amorphous SiO₂": {"valence": -0.69, "conduction": 5.68}}, "G₀W₀ from HSE06, in the bulk crystal, on HSE06's scale, with no like correction to the defect's levels": {"known_error": "G₀W₀'s edges aren't shown to be better than the hybrids'. It has no vertex terms or vibrations, its gap of Si is 1.41 eV, or 26% over the 1.12 measured at room temperature, and a start from r²SCAN made seven crystals' gaps 6 to 15% narrower.", "GaN": {"valence": -0.8, "conduction": 3.11}}}, "lowest held charges as the Fermi level rises through the gap of GaN": {"HSE06": ["+2", "0"], "HISS": ["+2", "0"], "TASK": ["+2", "0"], "r²SCAN": ["+2", "0"]}, "charge_transition_levels": [{"charges": "+2/+1", "eV": {"HSE06": 1.9, "HISS": 2.23, "TASK": 1.49, "r²SCAN": 1.25}, "against GaN": {"in the gap": ["HSE06", "HISS", "TASK", "r²SCAN"]}, "in_HSE06": {"both_charges_can_be_the_lowest": false, "mass_weighted_distortion_angstrom_root_u": 2.6, "from the edges of GaN, eV": {"over_valence": 1.9, "under_conduction": 1.31}, "from the edges of amorphous SiO₂, eV": {"over_valence": 2.87, "under_conduction": 4.61}, "at the fixed atoms of charge +2": {"vertical_level_eV": 3.53, "relaxation_energy_eV": 1.63}, "at the fixed atoms of charge +1": {"vertical_level_eV": 0.39, "relaxation_energy_eV": 1.51}, "eV in a cell of twice the area": 1.83}}, {"charges": "+2/0", "eV": {"HSE06": 1.41, "HISS": 1.77, "TASK": 1.22, "r²SCAN": 0.84}, "against GaN": {"in the gap": ["HSE06", "HISS", "TASK", "r²SCAN"]}, "in_HSE06": {"both_charges_can_be_the_lowest": true, "mass_weighted_distortion_angstrom_root_u": 11.2, "note": "The two charges differ in their bonds, so the distortion and any relaxation energy include that rebonding, which may have a barrier.", "from the edges of GaN, eV": {"over_valence": 1.41, "under_conduction": 1.8}, "from the edges of amorphous SiO₂, eV": {"over_valence": 2.38, "under_conduction": 5.09}, "eV in a cell of twice the area": 1.36}}, {"charges": "+1/0", "eV": {"HSE06": 0.92, "HISS": 1.3, "TASK": 0.95, "r²SCAN": 0.43}, "against GaN": {"in the gap": ["HSE06", "HISS", "TASK", "r²SCAN"]}, "in_HSE06": {"both_charges_can_be_the_lowest": false, "mass_weighted_distortion_angstrom_root_u": 10.5, "note": "The two charges differ in their bonds, so the distortion and any relaxation energy include that rebonding, which may have a barrier.", "from the edges of GaN, eV": {"over_valence": 0.92, "under_conduction": 2.29}, "from the edges of amorphous SiO₂, eV": {"over_valence": 1.89, "under_conduction": 5.58}, "eV in a cell of twice the area": 0.89}}], "U = E(q+1) + E(q−1) − 2E(q), in eV, by q": {"+1": {"HSE06": -0.98, "HISS": -0.92, "TASK": -0.54, "r²SCAN": -0.82}}, "charge_states": [{"charge": "+2", "formation_energy_eV": {"HSE06": 2.6, "HISS": 2.34, "r²SCAN": 3.91}, "in_HSE06": {"net_spin_moment_mu_B": 0, "atoms": [{"atom": "Si183", "bonds_angstrom": {"O200": 1.552, "O208": 1.59, "N148": 1.692}, "bond_angles_degrees": [115.1, 118.0, 124.5], "iao_charge": 1.71, "iao_charge_in_the_clean_stack": 1.72}, {"atom": "Si185", "bonds_angstrom": {"O228": 1.572, "O254": 1.592, "O201": 1.636, "O215": 1.809}, "bond_angles_degrees": [85.3, 104.7, 111.1, 113.5, 116.1, 123.5], "iao_charge": 1.85, "iao_charge_in_the_clean_stack": 1.85}], "distances_across_the_defect_angstrom": {"Si183–Si185": 4.35}, "new_bonds_angstrom": {"Si185–O215": 1.81}, "largest_move_of_a_host_atom_angstrom": {"within 5 Å": 1.09, "beyond": 0.4}, "localised_orbitals": [{"eV": 3.18, "spin": "both", "filling": 0.0, "share_on_the_near_atoms": 0.61, "largest_shares": {"Si183": 0.32, "N148": 0.07, "O200": 0.06, "O208": 0.06}}], "included_correction_for_periodic_images_eV": 0.61, "near_atoms_angstrom": {"Si183": [-0.84, 0.86, -1.56], "O208": [-2.12, 0.37, -0.76], "O254": [0.96, -0.79, 2.09], "O201": [0.12, 1.79, 1.73], "O258": [2.54, -0.84, 0.0], "Si185": [0.13, 0.44, 2.66], "O200": [-0.26, 2.3, -1.47], "N148": [-0.34, -0.04, -2.9], "Si168": [2.52, -0.96, 1.62], "O266": [-0.32, -3.0, -1.49], "O228": [-1.32, 0.06, 3.13], "Si169": [3.45, 0.14, -0.94], "O211": [-2.93, -1.39, 1.58], "Ga147": [-0.34, -2.03, -3.03], "O222": [3.44, 1.57, -0.14], "Si181": [1.17, 2.69, 2.59], "O235": [3.33, 0.34, 2.14], "O215": [1.31, 1.35, 3.69]}}, "change of HSE06's formation energy in a cell of twice the area, eV": 0.11}, {"charge": "+1", "formation_energy_eV": {"HSE06": 4.5, "HISS": 4.57, "r²SCAN": 5.16}, "in_HSE06": {"net_spin_moment_mu_B": 1, "atoms": [{"atom": "Si183", "bonds_angstrom": {"O200": 1.602, "O208": 1.653, "N148": 1.813}, "bond_angles_degrees": [104.9, 108.6, 114.4], "iao_charge": 1.29, "iao_charge_in_the_clean_stack": 1.72}, {"atom": "Si185", "bonds_angstrom": {"O228": 1.573, "O254": 1.589, "O201": 1.631, "O215": 1.835}, "bond_angles_degrees": [84.6, 103.3, 111.2, 113.7, 118.8, 122.6], "iao_charge": 1.85, "iao_charge_in_the_clean_stack": 1.85}], "distances_across_the_defect_angstrom": {"Si183–Si185": 4.0}, "new_bonds_angstrom": {"Si185–O215": 1.83}, "largest_move_of_a_host_atom_angstrom": {"within 5 Å": 1.06, "beyond": 0.39}, "hirshfeld_spins": {"Si183": 0.63}, "hyperfine_couplings_MHz": [{"atom": "Si183", "isotope": "Si-29", "isotropic": -1036.2, "principal_values": [-1151.3, -978.8, -978.7]}, {"atom": "O208", "isotope": "O-17", "isotropic": -99.1, "principal_values": [-113.1, -92.7, -91.4]}, {"atom": "O200", "isotope": "O-17", "isotropic": -68.4, "principal_values": [-87.5, -59.5, -58.1]}, {"atom": "Ga143", "isotope": "Ga-69", "isotropic": 66.9, "principal_values": [62.3, 62.6, 75.8]}], "localised_orbitals": [{"eV": 1.14, "spin": "up", "filling": 1.0, "share_on_the_near_atoms": 0.89, "largest_shares": {"Si183": 0.55, "N148": 0.1, "O200": 0.09}}, {"eV": 4.19, "spin": "down", "filling": 0.0, "share_on_the_near_atoms": 0.5, "largest_shares": {"Si183": 0.29, "N148": 0.05}}], "included_correction_for_periodic_images_eV": 0.13, "near_atoms_angstrom": {"Si183": [-0.61, 0.71, -1.3], "O208": [-2.14, 0.36, -0.79], "O254": [0.98, -0.79, 2.1], "O201": [0.11, 1.82, 1.74], "Si185": [0.13, 0.45, 2.62], "O200": [-0.32, 2.27, -1.52], "O258": [2.61, -0.89, 0.01], "N148": [-0.36, -0.04, -2.93], "Si168": [2.55, -0.96, 1.63], "O228": [-1.32, 0.05, 3.11], "O266": [-0.32, -3.02, -1.51], "Si169": [3.47, 0.12, -0.94], "O211": [-2.94, -1.4, 1.58], "Ga147": [-0.34, -2.0, -3.03], "O222": [3.44, 1.56, -0.13], "Si181": [1.17, 2.7, 2.6], "O235": [3.34, 0.35, 2.16], "O215": [1.31, 1.35, 3.69]}}, "change of HSE06's formation energy in a cell of twice the area, eV": 0.04, "higher_forms_without_the_electronic_search": {"HSE06": [{"eV_higher": 0.21, "net_spin_moment_mu_B": 1}], "r²SCAN": [{"eV_higher": 0.17, "net_spin_moment_mu_B": 1}]}}, {"charge": "0", "formation_energy_eV": {"HSE06": 5.42, "HISS": 5.88, "r²SCAN": 5.58}, "in_HSE06": {"net_spin_moment_mu_B": 0, "atoms": [{"atom": "Si183", "bonds_angstrom": {"O200": 1.611, "O208": 1.647, "N148": 1.883, "Si185": 2.467}, "bond_angles_degrees": [88.7, 98.0, 104.0, 108.9, 116.9, 140.9], "iao_charge": 1.23, "iao_charge_in_the_clean_stack": 1.72}, {"atom": "Si185", "bonds_angstrom": {"O201": 1.621, "O228": 1.625, "O254": 1.631, "Si183": 2.467}, "bond_angles_degrees": [97.1, 104.3, 105.2, 111.5, 116.7, 120.9], "iao_charge": 1.46, "iao_charge_in_the_clean_stack": 1.85}], "distances_across_the_defect_angstrom": {"Si183–Si185": 2.47}, "new_bonds_angstrom": {"Si183–Si185": 2.47}, "largest_move_of_a_host_atom_angstrom": {"within 5 Å": 0.42, "beyond": 0.16}, "localised_orbitals": [{"eV": -0.07, "spin": "both", "filling": 1.0, "share_on_the_near_atoms": 0.46, "largest_shares": {"Si183": 0.11, "Si185": 0.1, "H161": 0.09, "O200": 0.06}}], "included_correction_for_periodic_images_eV": 0.0, "near_atoms_angstrom": {"Si185": [-0.25, 0.33, 1.33], "Si183": [-0.71, 0.69, -1.06], "O254": [0.85, -0.77, 1.81], "O208": [-2.29, 0.33, -0.78], "O201": [0.23, 1.84, 1.67], "O200": [-0.38, 2.22, -1.43], "O258": [2.58, -0.88, -0.06], "O228": [-1.53, 0.06, 2.29], "N148": [-0.37, -0.07, -2.75], "Si168": [2.44, -0.95, 1.56], "O266": [-0.32, -3.04, -1.48], "Si169": [3.47, 0.13, -0.94], "Ga147": [-0.36, -2.01, -2.98], "O222": [3.52, 1.55, -0.11], "Si181": [1.23, 2.58, 2.68], "O235": [3.3, 0.3, 2.12], "O211": [-3.34, -1.49, 1.5]}}, "change of HSE06's formation energy in a cell of twice the area, eV": 0.0}], "to_add_to_HSE06's_formation_energies_eV": {"with O from amorphous SiO₂ that is in equilibrium with the element Si": -4.29}, "agreement_of_the_functionals": {"formation_energies_of_one_sign": "3 of 3"}, "run_times": ["r²SCAN relaxation in our DFT code, 12 runs (268 to 269 atoms): 61 to 626 s each on 16 vCPUs (AMD EPYC, Intel Xeon).", "search of the defect's forms with the learned potential PET-MAD, 2 runs (268 atoms): 293 to 319 s each on 16 vCPUs (AMD EPYC).", "r²SCAN single point with a search for lower states in our DFT code, 4 runs (268 to 269 atoms): 144 to 491 s each on 16 vCPUs (AMD EPYC, AMD EPYC 9755, Intel Xeon).", "r²SCAN rough single points on the proposed forms in our DFT code, 2 runs (268 atoms): 154 to 231 s each on 16 vCPUs (Intel Xeon).", "relaxations with a learned potential, and not DFT, 6 runs (268 atoms): 7 to 13 s each on one shared H100.", "r²SCAN relaxation in our DFT code, 5 runs (268 to 269 atoms): 12 to 24 s each on one H100.", "HSE06 relaxation in our DFT code (269 atoms): 459 s on 16 vCPUs (AMD EPYC).", "HSE06 single point with a search for lower states in our DFT code (269 atoms): 43 s on one H200.", "HSE06 relaxation in our DFT code, 7 runs (268 to 537 atoms): 17 to 95 s each on one H100.", "HSE06 single point with a search for lower states in our DFT code, 6 runs (268 atoms): 43 to 72 s each on one H100.", "HISS single point with a search for lower states in our DFT code, 3 runs (268 atoms): 55 to 58 s each on one H100.", "HISS single point with a search for lower states in our DFT code (269 atoms): 66 s on one H200.", "TASK single point with a search for lower states in our DFT code, 3 runs (268 atoms): 13 to 17 s each on one H100.", "TASK single point with a search for lower states in our DFT code (269 atoms): 142 s on 16 vCPUs (AMD EPYC).", "HSE06 relaxation in our DFT code (538 atoms): 42 s on one H200."]}